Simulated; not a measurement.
{"series": "Monolayers with Ag on the site of a cation beside H as an adatom", "what_changes": "the host", "about": "These values are gathered from the members' own records, and the series may have further members that aren't given here. A pair of members is compared in the methods that have both. The methods disagree on it if two put it in opposite orders, each by more than any stated margin, and it's otherwise too close to tell if one is within that margin. Signs are counted likewise. A percentage is null where the mean size is within the margin. Agreement between methods doesn't show that they're right.", "quantities": [{"quantity": "the neutral defect's formation energy, with every element from its own phase, in eV", "methods_and_checks": ["Plane-wave DFT, of single defects or pairs in free-standing monolayers, in cells of 72 to 252 sites at Γ, with no spin–orbit coupling. Each charge's lowest shape and spin was searched for, and charged cells are corrected to a lone defect. HSE06, r²SCAN+rVV10 and rev-vdW-DF2 are relaxed on their own lattices. The screened hybrid, whose exact exchange follows the sheet's screening, is a single point on HSE06's structure. X_Y is X on a site of Y, v a vacancy, ad an adatom and i an interstitial. The levels missed their lab check, by about 15% of the gap against 12 that were measured on substrates, and ordered those no better than chance. HSE06's type of doping was right in 24 of 26 cases. No formation energy was checked against a measurement."], "members": [{"member": "Ag_B–H_ad in h-BN", "note": "The defect bends or strains the whole cell, so its energies depend on the cell's size, and a substrate would change them.", "HSE06": 7.41, "r²SCAN+rVV10": 7.41, "rev-vdW-DF2": 7.13}, {"member": "Ag_In–H_ad in InSe", "note": "At the charge 0, r²SCAN+rVV10 has another shape or spin than HSE06, and rev-vdW-DF2 starts from that.", "HSE06": 2.14, "r²SCAN+rVV10": 2.38, "rev-vdW-DF2": 2.05}, {"member": "Ag_Pt–H_ad in PtSe₂", "note": "Its reservoir is a metal that HSE06 suits poorly.", "HSE06": 2.49, "r²SCAN+rVV10": 2.04, "rev-vdW-DF2": 1.9}, {"member": "Ag_Sn–H_ad in SnS₂", "HSE06": 2.19, "r²SCAN+rVV10": 2.09, "rev-vdW-DF2": 1.8}], "agreement": {"margin": 0.1, "all methods": {"on_each_member's_sign": {"agree": 4, "disagree": 0}, "on_each_pair's_order": {"agree": 3, "disagree": 1, "too_close_to_tell": 2}}, "r²SCAN+rVV10 against HSE06": {"on_each_member's_sign": {"agree": 4, "disagree": 0}, "on_each_pair's_order": {"agree": 3, "disagree": 1, "too_close_to_tell": 2}, "mean_difference": -0.0775, "mean_absolute_difference_as_percent_of_the_mean_size": 5.6, "mean_absolute_difference_in_changes_between_members_as_percent_of_their_mean_size": 13.5}, "rev-vdW-DF2 against HSE06": {"on_each_member's_sign": {"agree": 4, "disagree": 0}, "on_each_pair's_order": {"agree": 3, "disagree": 1, "too_close_to_tell": 2}, "mean_difference": -0.338, "mean_absolute_difference_as_percent_of_the_mean_size": 9.5, "mean_absolute_difference_in_changes_between_members_as_percent_of_their_mean_size": 10.0}}}, {"quantity": "the (+1/0) level, in eV above the middle of each method's own gap", "methods_and_checks": ["Plane-wave DFT, of single defects or pairs in free-standing monolayers, in cells of 72 to 252 sites at Γ, with no spin–orbit coupling. Each charge's lowest shape and spin was searched for, and charged cells are corrected to a lone defect. HSE06, r²SCAN+rVV10 and rev-vdW-DF2 are relaxed on their own lattices. The screened hybrid, whose exact exchange follows the sheet's screening, is a single point on HSE06's structure. X_Y is X on a site of Y, v a vacancy, ad an adatom and i an interstitial. The levels missed their lab check, by about 15% of the gap against 12 that were measured on substrates, and ordered those no better than chance. HSE06's type of doping was right in 24 of 26 cases. No formation energy was checked against a measurement."], "members": [{"member": "Ag_B–H_ad in h-BN", "note": "HSE06's gap is 5.67 eV. At the charge +1, r²SCAN+rVV10 has another shape or spin than HSE06, and rev-vdW-DF2 starts from that.", "HSE06": -3.0, "screened hybrid": -2.75, "r²SCAN+rVV10": -3.11, "rev-vdW-DF2": -2.72}, {"member": "Ag_In–H_ad in InSe", "note": "HSE06's gap is 2.27 eV. At the charge 0, r²SCAN+rVV10 has another shape or spin than HSE06, and rev-vdW-DF2 starts from that.", "HSE06": -0.26, "screened hybrid": -0.43, "r²SCAN+rVV10": -0.55, "rev-vdW-DF2": -0.36}, {"member": "Ag_Pt–H_ad in PtSe₂", "note": "HSE06's gap is 1.98 eV.", "HSE06": -0.8, "screened hybrid": -0.72, "r²SCAN+rVV10": -0.72, "rev-vdW-DF2": -0.67}, {"member": "Ag_Sn–H_ad in SnS₂", "note": "HSE06's gap is 2.52 eV. At the charge +1, r²SCAN+rVV10 has another shape or spin than HSE06, and rev-vdW-DF2 starts from that.", "HSE06": -0.64, "screened hybrid": -0.83, "r²SCAN+rVV10": -0.85, "rev-vdW-DF2": -0.73}], "agreement": {"margin": 0.1, "all methods": {"on_each_member's_sign": {"agree": 4, "disagree": 0}, "on_each_pair's_order": {"agree": 5, "disagree": 1}}, "screened hybrid against HSE06": {"on_each_member's_sign": {"agree": 4, "disagree": 0}, "on_each_pair's_order": {"agree": 5, "disagree": 1}, "mean_difference": -0.0075, "mean_absolute_difference_as_percent_of_the_mean_size": 14.7, "mean_absolute_difference_in_changes_between_members_as_percent_of_their_mean_size": 18.7}, "r²SCAN+rVV10 against HSE06": {"on_each_member's_sign": {"agree": 4, "disagree": 0}, "on_each_pair's_order": {"agree": 5, "disagree": 1}, "mean_difference": -0.132, "mean_absolute_difference_as_percent_of_the_mean_size": 14.7, "mean_absolute_difference_in_changes_between_members_as_percent_of_their_mean_size": 14.4}, "rev-vdW-DF2 against HSE06": {"on_each_member's_sign": {"agree": 4, "disagree": 0}, "on_each_pair's_order": {"agree": 5, "disagree": 0, "too_close_to_tell": 1}, "mean_difference": 0.055, "mean_absolute_difference_as_percent_of_the_mean_size": 12.8, "mean_absolute_difference_in_changes_between_members_as_percent_of_their_mean_size": 16.2}}}, {"quantity": "the (0/-1) level, in eV above the middle of each method's own gap", "methods_and_checks": ["Plane-wave DFT, of single defects or pairs in free-standing monolayers, in cells of 72 to 252 sites at Γ, with no spin–orbit coupling. Each charge's lowest shape and spin was searched for, and charged cells are corrected to a lone defect. HSE06, r²SCAN+rVV10 and rev-vdW-DF2 are relaxed on their own lattices. The screened hybrid, whose exact exchange follows the sheet's screening, is a single point on HSE06's structure. X_Y is X on a site of Y, v a vacancy, ad an adatom and i an interstitial. The levels missed their lab check, by about 15% of the gap against 12 that were measured on substrates, and ordered those no better than chance. HSE06's type of doping was right in 24 of 26 cases. No formation energy was checked against a measurement."], "members": [{"member": "Ag_B–H_ad in h-BN", "note": "HSE06's gap is 5.67 eV.", "HSE06": 0.13, "screened hybrid": 0.34, "r²SCAN+rVV10": 0.05, "rev-vdW-DF2": 0.17}, {"member": "Ag_In–H_ad in InSe", "note": "HSE06's gap is 2.27 eV. At the charge 0, r²SCAN+rVV10 has another shape or spin than HSE06, and rev-vdW-DF2 starts from that. At the charge -1 the same atoms were 0.3 eV lower as another defect, in r²SCAN+rVV10's rough search, which isn't counted.", "HSE06": 0.16, "screened hybrid": 0.17, "r²SCAN+rVV10": 0.07, "rev-vdW-DF2": 0.22}, {"member": "Ag_Pt–H_ad in PtSe₂", "note": "HSE06's gap is 1.98 eV.", "HSE06": 0.41, "screened hybrid": 0.5, "r²SCAN+rVV10": 0.5, "rev-vdW-DF2": 0.54}, {"member": "Ag_Sn–H_ad in SnS₂", "note": "HSE06's gap is 2.52 eV.", "HSE06": 0.57, "screened hybrid": 0.56, "r²SCAN+rVV10": 0.65, "rev-vdW-DF2": 0.77}], "agreement": {"margin": 0.1, "all methods": {"on_each_member's_sign": {"agree": 2, "disagree": 0, "too_close_to_tell": 2}, "on_each_pair's_order": {"agree": 4, "disagree": 0, "too_close_to_tell": 2}}, "screened hybrid against HSE06": {"on_each_member's_sign": {"agree": 4, "disagree": 0}, "on_each_pair's_order": {"agree": 4, "disagree": 0, "too_close_to_tell": 2}, "mean_difference": 0.075, "mean_absolute_difference_as_percent_of_the_mean_size": 25.2, "mean_absolute_difference_in_changes_between_members_as_percent_of_their_mean_size": 47.1}, "r²SCAN+rVV10 against HSE06": {"on_each_member's_sign": {"agree": 2, "disagree": 0, "too_close_to_tell": 2}, "on_each_pair's_order": {"agree": 5, "disagree": 0, "too_close_to_tell": 1}, "mean_difference": 0.0, "mean_absolute_difference_as_percent_of_the_mean_size": 26.8, "mean_absolute_difference_in_changes_between_members_as_percent_of_their_mean_size": 44.6}, "rev-vdW-DF2 against HSE06": {"on_each_member's_sign": {"agree": 4, "disagree": 0}, "on_each_pair's_order": {"agree": 5, "disagree": 0, "too_close_to_tell": 1}, "mean_difference": 0.108, "mean_absolute_difference_as_percent_of_the_mean_size": 33.9, "mean_absolute_difference_in_changes_between_members_as_percent_of_their_mean_size": 35.0}}}]}